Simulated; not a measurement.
{"formula": "Rb3Mn2Cl8", "space_group": "C2/m", "property": "Bader charges", "method": {"name": "r²SCAN+U+rVV10 (U = 1.7 eV on Mn), with Bader's analysis of the density", "program": "our DFT code", "known_error": "In our tests on over 100 crystals, our DFT code's and VASP's mean charges of an element differed by 0.01 e in the median, and by about 0.3 e at most, in perchlorates, where our DFT code's match a calculation with all the electrons."}, "notes": ["Sites are numbered by element in the order of the structure's list, and are given only where an element's atoms differ by 0.05 e or more.", "A Bader charge is not an oxidation state: in a salt it's usually smaller, and in an alloy it also counts how the atoms share the space.", "Our own script averages the atoms' charges, and gives any maximum of the density on a bond between two like atoms of a non-metal or metalloid to those atoms.", "Electrons between the atoms, as in an electride, count as an atom's unless the density has a maximum there.", "The remaining notes are on the crystal's structure and ground state.", "r²SCAN+U+rVV10 can choose the wrong magnetic order, or give one to a crystal that really has none."], "caution": "The crystal's structure or ground state is in some doubt; see the notes after the results.", "values": {"mean_charges_e": {"Rb": 0.88, "Mn": 1.47, "Cl": -0.7}, "charges_of_unlike_sites_e": {"Cl1": -0.74, "Cl2": -0.74, "Cl3": -0.66}, "mean_basin_volumes_Å3": {"Rb": 28.5, "Mn": 12.7, "Cl": 34.4}}, "structure": {"cell": {"a": 12.603, "b": 6.747, "c": 9.991, "beta": 114.62}, "sites": [["Rb", "2a", 0, 0, 0], ["Rb", "4i", 0.21, 0, 0.6135], ["Mn", "4i", 0.3996, 0, 0.2138], ["Cl", "4i", 0.2576, 0, 0.3045], ["Cl", "4i", 0.3228, 0, 0.9604], ["Cl", "8j", 0.0199, 0.2371, 0.3143]], "relaxed_in": "r²SCAN+U+rVV10 (U = 1.7 eV on Mn)", "starting_structure": "a calculated one from the Alexandria database"}, "ground_state": {"method": "r²SCAN+U+rVV10", "program": "our DFT code", "energy_above_hull_meV_per_atom": 93, "magnetic_order": "antiferromagnetic", "kind_of_order_is_decided_in_this_method": false}, "notes_on_the_results": {"notes": ["The remaining notes are on the crystal's structure and ground state.", "The crystal's relaxation began in space group R-3m with 13 atoms in the primitive cell, and didn't keep that symmetry.", "The magnetic order is undecided, since the lowest states are too close to rank with confidence.", "The pattern of the opposed spins is in doubt, since the order that was lowest in rougher runs seems to lack a change of structure by which the ground state gained.", "The ground state's Fermi level lies about 0.3 eV below a gap of about 4.0 eV, with 1 hole between them for every 13 atoms.", "The crystal comes out as a metal with its U, which suits insulators: a U favours moments, and an order of charges or orbitals that would open a gap can be missed."]}, "run_times": {"this_property": ["Our DFT code, r²SCAN+U+rVV10 single point with Bader charges (26 atoms, 128 k-points, spin-polarised): 2.5 min on 16 vCPUs (AMD EPYC)."]}}